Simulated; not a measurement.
{"formula": "MgHf", "space_group": "Pmmn", "property": "optical response and colour of a metal", "method": {"name": "r²SCAN", "program": "dft", "known_error": "In our tests on 21 metals, its reflectance near 633 nm missed the measured one by 4 percentage points in the median, but by 19 to 28 in copper, TiN and AuAl₂, and in an earlier test by 38 in VN."}, "notes": ["The spectrum is that of independent particles, without local fields or spin–orbit coupling. The free electrons' damping isn't calculated, but taken as 0.1 eV. The transitions between bands are smeared by 0.1 eV, and their lifetimes, which would smooth peaks and dips, are left out.", "A reflectance is a flat surface's at normal incidence, and the colour is that of its mirror reflection in daylight. They and ε are means over polarisations. The film is free-standing and has that mean ε, and the sunlight is AM1.5G. The sphere is far smaller than the wavelength, and a value for a range is a mean over photon energy. The dip is the lowest clear local minimum from 390 to 750 nm, and its place is only rough.", "The lowest plasmon is taken as the first energy at which ε₁ rises through zero with an ε₂ under 2, or under 5 if that zero is sharp. The strongest peak of energy loss can lie far higher. Over 8 eV ε₁ often grazes zero, so the plasmon can be many eV wide, and another zero could have counted. Its energy hasn't been tested against measurement."], "caution": "The crystal's structure or ground state is in some doubt; see the notes after the results.", "values": {"unscreened_plasma_energy_of_free_electrons_eV": 2.57, "least_unscreened_plasma_energy_over_polarisations_eV": 1.68, "polarisation_of_plasmon_and_onset": "along a", "lowest_plasmon_eV": 14.17, "interband_onset_eV": null, "reflectance_percent": {"450 nm": 58, "550 nm": 60, "633 nm": 60, "650 nm": 61}, "permittivity_at_633_nm": {"ε1": -4.1, "ε2": 23}, "dip_in_reflectance": {"wavelength_nm": 440, "reflectance_percent": 57}, "interband_ε2": {"0.5 eV": 61, "0.75 eV": 58, "1 eV": 49, "1.25 eV": 38, "1.5 eV": 34, "2 eV": 23, "3 eV": 16, "5 eV": 4.3}, "plasmonic_quality_−ε1/ε2_at_633_nm": 0.18, "colour_CIELAB": {"L*": 82, "a*": -2, "b*": 2, "C*": 2}, "sunlight_absorbed_by_an_opaque_piece_percent": 38, "daylight_through_a_10_nm_film_percent": 19, "width_of_hyperbolic_range_eV": 0.0, "absorption_of_a_small_sphere_in_water_um2_per_um3": {"400 to 700 nm": 13, "700 to 1350 nm": 4.2}, "mean_interband_ε2_from_800_to_2500_nm": 48}, "structure": {"origin_choice": 2, "cell": {"a": 3.114, "b": 5.139, "c": 11.165}, "sites": [["Mg", "2a", 0.25, 0.25, 0.0508], ["Mg", "2b", 0.25, 0.75, 0.2035], ["Hf", "2a", 0.25, 0.25, 0.5406], ["Hf", "2b", 0.25, 0.75, 0.6948]], "relaxed_in": "r²SCAN", "starting_structure": "a calculated one from the Open Quantum Materials Database"}, "ground_state": {"method": "r²SCAN", "program": "dft", "energy_above_hull_meV_per_atom": 42, "magnetic_order": "none"}, "notes_on_the_results": {"notes": ["The free electrons' plasma energy is 2.57 eV (3.2 along a, 2.7 along b and 1.7 along c). The plasmon is given for light polarised along a, where the crystal conducts best. That polarisation's ε₁ first rises through zero at 0.40 eV, but with an ε₂ of 83 that is too damped to count as a plasmon. The lowest zero that is sharp, or has little loss, is the plasmon at 14.17 eV.", "For light polarised along a, the ε₂ of the transitions between bands is already over 1 at 0.3 eV, the lowest energy that is looked at, so no onset is given. A clear window, in which it stays under 1 just above the plasmon, is looked for only where the plasmon lies under 5 eV.", "At 633 nm, by axis, ε is 4.2 + 20i along a, −15 + 22i along b and −1.8 + 27i along c. Depending on the polarisation, it reflects 51% along a, 70% along b and 60% along c, a contrast of 19 points.", "The absorption of a small sphere of it in water has no strong, clear peak between 0.5 and 5 eV, but rises to 122 μm² per μm³ by 5 eV. The sphere's plasmon needs ε₁ near −3.5 and a small ε₂.", "From 0.58 eV to 1.53 eV, ε₁ is negative for one polarisation and positive for another, and that is the widest of several such stretches. But to count as hyperbolic it has to be larger in size than ε₂ in both, and no such range is 0.05 eV wide. Within that stretch it comes nearest at 0.96 eV, where ε is −17 + 49i along a, 2.6 + 49i along b and 21 + 60i along c.", "The remaining notes are on the crystal's structure and ground state.", "The crystal lies 42 meV per atom above another structure of this formula, one from Alexandria in space group P4/nmm."]}, "run_times": {"this_property": ["r²SCAN single point with independent-particle optics (8 atoms, 330 k-points, 165-point k-mesh for the optics, 145 bands, k·p interpolation between the k-points): 73 s on 4 vCPUs (AMD EPYC)."]}}